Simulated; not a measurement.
{"formula": "La4Al6O15", "space_group": "C2/c", "property": "spin–orbit splittings at the band edges", "method": {"name": "r²SCAN with spin–orbit coupling", "program": "dft", "known_error": "In our tests on 11 semiconductors with no atom heavier than tellurium, r²SCAN's split-off energies were typically 5% under the measured ones (in Carrier and Wei, arXiv:cond-mat/0403409), while its gaps are usually too narrow, and its spin splittings have had only one test against measurement (Sakano et al., arXiv:1205.3005)."}, "notes": ["The bands, and so the gap, were made self-consistent with spin–orbit coupling, with no atom moved.", "The crystal has an inversion, which with time reversal keeps every level twofold, so no band's spins are split.", "Coordinates of k are in the reciprocal axes of the conventional cell.", "The remaining notes are on the crystal's structure and ground state.", "The gap in r²SCAN is typically 20 to 30% too narrow, by our tests."], "structure": {"cell": {"a": 12.885, "b": 4.998, "c": 21.027, "beta": 93.51}, "sites": [["La", "8f", 0.1362, 0.2056, 0.3004], ["La", "8f", 0.1449, 0.2232, 0.1024], ["Al", "8f", 0.0789, 0.2603, 0.6948], ["Al", "8f", 0.0842, 0.2903, 0.9143], ["Al", "8f", 0.1626, 0.1845, 0.4748], ["O", "4e", 0, 0.8869, 0.25], ["O", "8f", 0.0313, 0.1568, 0.6192], ["O", "8f", 0.0726, 0.3928, 0.1977], ["O", "8f", 0.0792, 0.3591, 0.4206], ["O", "8f", 0.1182, 0.1404, 0.9879], ["O", "8f", 0.1792, 0.2029, 0.8614], ["O", "8f", 0.1989, 0.1041, 0.7071], ["O", "8f", 0.2065, 0.3128, 0.551]], "relaxed_in": "r²SCAN", "starting_structure": "a calculated one from the Materials Project"}, "values": {"r²SCAN_gap_without_the_coupling_eV": 5.09, "r²SCAN_gap_with_the_coupling_eV": 5.09, "valence_top_at": "zone-boundary point k = (0.5, 0.5, −0.5)", "conduction_bottom_at": "Γ", "valence_spin_splitting_meV": 0, "valence_spin_splitting_coefficient_α_eV_Å": 0, "conduction_spin_splitting_meV": 0, "conduction_spin_splitting_coefficient_α_eV_Å": 0}, "ground_state": {"method": "r²SCAN", "program": "dft", "energy_above_hull_meV_per_atom": 113, "magnetic_order": "none"}, "notes_on_the_results": {"notes": ["Without the coupling, neither edge is a threefold level that lies clear of the other bands, so no split-off energy is given.", "The remaining notes are on the crystal's structure and ground state.", "The crystal's relaxation began in space group C2 with 50 atoms in the primitive cell, and ended within 0.03 Å of the higher symmetry of space group C2/c."]}, "run_times": {"this_property": ["r²SCAN+SOC single point with band energies (50 atoms, 15 k-points, with a search for the band edges over many further k-points): 62 s on 16 vCPUs (AMD EPYC)."]}}